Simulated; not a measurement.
{"formula": "TaNb2Se4S2", "space_group": "Cm", "property": "magnetic ground state among collinear orders", "method": {"name": "r²SCAN+rVV10", "program": "dft", "known_error": "On metals with no moment on V to Ni or in an f shell in our tests, it told rightly whether a magnet has a net moment or is an antiferromagnet in 4 of 7, gave moments to 7 of 18 that have no magnetic order, and made weak magnets' moments several times too large. Its competing phases and elements may have used any of our builds. Put on one zero, their energies agreed within 0.13 meV per atom in nine of ten, but about one magnetic run in fifty ended in another state."}, "notes": ["The moments are spins alone, and a site's is that within a sphere whose radius is about 0.4 of its atom's shortest bond.", "A label such as Nb1 counts that element's sites, in the structure's order.", "The values with spin–orbit coupling rest on a further run, with no atom moved and the spins started along c. All the others leave it out.", "r²SCAN+rVV10 can give a metal moments that are too large, or that the real one lacks, and can choose the wrong order."], "caution": "Some of these results are doubtful; see the notes after them.", "structure": {"cell": {"a": 5.909, "b": 3.415, "c": 19.308, "beta": 95.94}, "sites": [["Ta", "2a", 0, 0, 0], ["Nb", "2a", 0.2206, 0, 0.6721], ["Nb", "2a", 0.437, 0, 0.331], ["Se", "2a", 0.0745, 0, 0.2431], ["Se", "2a", 0.1338, 0, 0.4189], ["Se", "2a", 0.5238, 0, 0.5843], ["Se", "2a", 0.5832, 0, 0.76], ["S", "2a", 0.3044, 0, 0.9203], ["S", "2a", 0.3583, 0, 0.0799]], "relaxed_in": "r²SCAN+rVV10", "starting_structure": "a calculated one from the Alexandria database"}, "values": {"magnetic_order": "antiferromagnetic", "kind_of_order_is_decided_in_this_method": false, "net_moment_μB_per_formula_unit": 0.0, "site_moments_μB": {"Ta": [0.34, -0.34, 0.09, -0.09], "Nb1": [0.51, -0.51, 0.16, -0.16], "Nb2": [0.51, -0.51, 0.16, -0.16]}, "with_spin_orbit": {"sizes_of_spin_moments_μB": {"Ta": 0.0, "Nb": {"from": 0.15, "to": 0.5}}}, "without_it_on_the_same_k_points": {"sizes_of_spin_moments_μB": {"Ta": {"from": 0.09, "to": 0.34}, "Nb": {"from": 0.16, "to": 0.51}}}, "list_of_orders_from_another_structure_or_filling": [{"order": "parallel spins (0.3 μB on Ta and 0.5 μB on Nb)", "energy_meV_per_magnetic_atom": 0}, {"order": "spins opposed in none of the Nb1–Nb1 pairs at 3.41 Å, none of the Nb1–Ta pairs at 6.33 Å, none of the Nb2–Ta pairs at 6.69 Å and all of the Nb1–Nb2 pairs at 6.88 Å (0.3 μB on Ta and 0.5 μB on Nb)", "energy_meV_per_magnetic_atom": 2.3}, {"order": "spins opposed in none of the Nb1–Nb1 pairs at 3.41 Å, all of the Nb1–Ta pairs at 6.33 Å, none of the Nb2–Ta pairs at 6.69 Å and all of the Nb1–Nb2 pairs at 6.88 Å (0.5 μB on Nb)", "energy_meV_per_magnetic_atom": 2.6}, {"order": "Nb opposed to Ta (spins opposed in none of the Nb1–Nb1 pairs at 3.41 Å, all of the Nb1–Ta pairs at 6.33 Å, all of the Nb2–Ta pairs at 6.69 Å and none of the Nb1–Nb2 pairs at 6.88 Å) (0.5 μB on Nb)", "energy_meV_per_magnetic_atom": 2.7}]}, "ground_state": {"method": "r²SCAN+rVV10", "program": "dft", "energy_above_hull_meV_per_atom": 13}, "notes_on_the_results": {"notes": ["By their coarse meshes of k-points, the list's energies can be several meV off.", "The runs in the list of orders had another structure, spin state or filling of the orbitals than the ground state, so their energies don't measure the coupling of its spins.", "The crystal's structure is within 0.1 Å of space group R3m.", "The crystal's relaxation began in space group P3m1 with 9 atoms in the primitive cell, and didn't keep that symmetry.", "The magnetic order is undecided, since the lowest states are too close to rank with confidence. One of them has a net moment of 2.5 μB per formula unit, and the values are for another. Spins are parallel out to 3.41 Å, and opposed in all of the Nb1–Nb1 pairs at 5.91 Å and in all of the Nb2–Nb2 pairs at 5.91 Å. That leaves out the Nb atoms with smaller moments.", "This is the lowest state found from 27 collinear starts. The list's distances and energies, per magnetic atom, are from rougher runs with fewer k-points, on one structure from earlier in the search, far from the final one. The order that ends lowest has 1/3 of Nb1–Nb1 at 3.41 Å, all of Nb1–Ta at 6.33 Å, all of Nb2–Ta at 6.69 Å and 1/6 of Nb1–Nb2 at 6.88 Å opposed. With the two compared states relaxed and with the full k-points, this state lies 1.8 meV per magnetic atom below parallel spins. The list leaves out further states, from +3.5 up. The atoms that count as magnetic here are half of the Ta and half of the Nb.", "Parallel spins gain 54 meV per magnetic atom by a distortion that changes the crystal's symmetry, to which an opposed order led, and the comparison allows for that.", "The ground state's bands, in r²SCAN+rVV10, touch or overlap only slightly, and that functional can close a real gap.", "Spin–orbit coupling takes the ground state's density of states at the Fermi level from 0.19 to 0.44 per eV per atom."]}}